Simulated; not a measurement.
{"series": "A molecule breaks one of a surface atom's bonds (the etchant: HF; the proton's relay: none; the surface: Ge(100)-(2×1), with one H on each dimer atom; the site: 1; the atom's end groups: H; the atom's bonds to the solid: 3; the kind of bond: one to the solid)", "what_changes": "the bond", "about": "These values are gathered from the members' own records, and the series may have further members that aren't given here. A pair of members is compared in the methods that have both. The methods disagree on it if two put it in opposite orders, each by more than any stated margin, and it's otherwise too close to tell if one is within that margin. Signs are counted likewise. A percentage is null where the mean size is within the margin. Agreement between methods doesn't show that they're right.", "quantities": [{"quantity": "the barrier from the lowest earlier minimum on the surface to the saddle, in eV", "methods_and_checks": ["Plane-wave PAW DFT on slabs in VASP 6.6.1, with no zero-point terms. A learned potential proposed the structures, r²SCAN+rVV10 converged them, and any other method is a single point on those. Where 17 saddles from the same search were set against experiments, mostly for small molecules on silicon and metals, r²SCAN+rVV10's energy from the gas was off by 0.38 eV on average (70% of their mean size), and too low in 16. Against seven measured activation energies of eliminations from silanes, halodisilanes and germanes in the gas, r²SCAN+rVV10 with zero-point terms was off by 0.18 eV on average (8%), and missed our mark on the changes between like reactions (0.28 eV off, or about 100% of their mean size). On those molecules ωB97M-V (7%) and CCSD(T) (5%) met our marks. The highest step of one atom's removal didn't predict the measured activation energies of eight whole etches of Si and SiO₂, and missed our mark. Three of those, all by halogens or their atoms, had a stage for which no path to a stable product was found, and the other five were off by 0.8 eV on average (about 80%). These checks, and any counts of repeated searches, are from calculations in our DFT code, another code. The quickest 26 of 28 steps that were searched afresh in both codes had the same sort of outcome, though in one a search found only a part of the path. Their r²SCAN+rVV10 barriers and other energies differed by a mean 0.018 eV (under 2%), and by at most 0.05 eV but for two reaction energies (0.13 and 0.28 eV), whose searches probably found different products. The other 2 weren't compared. RPBE has no dispersion term, so can put a state that dispersion binds, as it does a large adsorbed molecule, far too high. The methods' agreement is therefore also counted without it. A value “on a cluster” is a hybrid's on the slab, corrected to the named method on a cluster that is cut from it, and so isn't independent of that hybrid's."], "members": [{"member": "to *Ge (a back bond)", "r²SCAN+rVV10": 1.7, "HSE06-D3(BJ)": 1.85, "rev-vdW-DF2": 1.58, "RPBE": 1.67, "ωB97M-V on a cluster": 1.9}, {"member": "to *GeH (a dimer bond)", "r²SCAN+rVV10": 1.44, "HSE06-D3(BJ)": 1.5, "rev-vdW-DF2": 1.28, "RPBE": 1.31, "ωB97M-V on a cluster": 1.59}], "agreement": {"margin": 0.03, "all methods but RPBE and ωB97M-V on a cluster": {"on_each_member's_sign": {"agree": 2, "disagree": 0}, "on_each_pair's_order": {"agree": 1, "disagree": 0}}, "all methods": {"on_each_member's_sign": {"agree": 2, "disagree": 0}, "on_each_pair's_order": {"agree": 1, "disagree": 0}}, "HSE06-D3(BJ) against r²SCAN+rVV10": {"on_each_member's_sign": {"agree": 2, "disagree": 0}, "on_each_pair's_order": {"agree": 1, "disagree": 0}, "mean_difference": 0.105, "mean_absolute_difference_as_percent_of_the_mean_size": 6.7, "mean_absolute_difference_in_changes_between_members_as_percent_of_their_mean_size": 34.6}, "rev-vdW-DF2 against r²SCAN+rVV10": {"on_each_member's_sign": {"agree": 2, "disagree": 0}, "on_each_pair's_order": {"agree": 1, "disagree": 0}, "mean_difference": -0.14, "mean_absolute_difference_as_percent_of_the_mean_size": 8.9, "mean_absolute_difference_in_changes_between_members_as_percent_of_their_mean_size": 15.4}, "RPBE against r²SCAN+rVV10": {"on_each_member's_sign": {"agree": 2, "disagree": 0}, "on_each_pair's_order": {"agree": 1, "disagree": 0}, "mean_difference": -0.08, "mean_absolute_difference_as_percent_of_the_mean_size": 5.1, "mean_absolute_difference_in_changes_between_members_as_percent_of_their_mean_size": 38.5}, "ωB97M-V on a cluster against r²SCAN+rVV10": {"on_each_member's_sign": {"agree": 2, "disagree": 0}, "on_each_pair's_order": {"agree": 1, "disagree": 0}, "mean_difference": 0.175, "mean_absolute_difference_as_percent_of_the_mean_size": 11.1, "mean_absolute_difference_in_changes_between_members_as_percent_of_their_mean_size": 19.2}}}, {"quantity": "the largest rise on the whole way from the reactants to the products, any desorption included, in eV", "methods_and_checks": ["Plane-wave PAW DFT on slabs in VASP 6.6.1, with no zero-point terms. A learned potential proposed the structures, r²SCAN+rVV10 converged them, and any other method is a single point on those. Where 17 saddles from the same search were set against experiments, mostly for small molecules on silicon and metals, r²SCAN+rVV10's energy from the gas was off by 0.38 eV on average (70% of their mean size), and too low in 16. Against seven measured activation energies of eliminations from silanes, halodisilanes and germanes in the gas, r²SCAN+rVV10 with zero-point terms was off by 0.18 eV on average (8%), and missed our mark on the changes between like reactions (0.28 eV off, or about 100% of their mean size). On those molecules ωB97M-V (7%) and CCSD(T) (5%) met our marks. The highest step of one atom's removal didn't predict the measured activation energies of eight whole etches of Si and SiO₂, and missed our mark. Three of those, all by halogens or their atoms, had a stage for which no path to a stable product was found, and the other five were off by 0.8 eV on average (about 80%). These checks, and any counts of repeated searches, are from calculations in our DFT code, another code. The quickest 26 of 28 steps that were searched afresh in both codes had the same sort of outcome, though in one a search found only a part of the path. Their r²SCAN+rVV10 barriers and other energies differed by a mean 0.018 eV (under 2%), and by at most 0.05 eV but for two reaction energies (0.13 and 0.28 eV), whose searches probably found different products. The other 2 weren't compared. RPBE has no dispersion term, so can put a state that dispersion binds, as it does a large adsorbed molecule, far too high. The methods' agreement is therefore also counted without it. A value “on a cluster” is a hybrid's on the slab, corrected to the named method on a cluster that is cut from it, and so isn't independent of that hybrid's."], "members": [{"member": "to *Ge (a back bond)", "r²SCAN+rVV10": 1.7, "HSE06-D3(BJ)": 1.85, "rev-vdW-DF2": 1.58, "RPBE": 1.67, "ωB97M-V on a cluster": 1.9}, {"member": "to *GeH (a dimer bond)", "r²SCAN+rVV10": 1.44, "HSE06-D3(BJ)": 1.5, "rev-vdW-DF2": 1.28, "RPBE": 1.31, "ωB97M-V on a cluster": 1.59}], "agreement": {"margin": 0.03, "all methods but RPBE and ωB97M-V on a cluster": {"on_each_member's_sign": {"agree": 2, "disagree": 0}, "on_each_pair's_order": {"agree": 1, "disagree": 0}}, "all methods": {"on_each_member's_sign": {"agree": 2, "disagree": 0}, "on_each_pair's_order": {"agree": 1, "disagree": 0}}, "HSE06-D3(BJ) against r²SCAN+rVV10": {"on_each_member's_sign": {"agree": 2, "disagree": 0}, "on_each_pair's_order": {"agree": 1, "disagree": 0}, "mean_difference": 0.105, "mean_absolute_difference_as_percent_of_the_mean_size": 6.7, "mean_absolute_difference_in_changes_between_members_as_percent_of_their_mean_size": 34.6}, "rev-vdW-DF2 against r²SCAN+rVV10": {"on_each_member's_sign": {"agree": 2, "disagree": 0}, "on_each_pair's_order": {"agree": 1, "disagree": 0}, "mean_difference": -0.14, "mean_absolute_difference_as_percent_of_the_mean_size": 8.9, "mean_absolute_difference_in_changes_between_members_as_percent_of_their_mean_size": 15.4}, "RPBE against r²SCAN+rVV10": {"on_each_member's_sign": {"agree": 2, "disagree": 0}, "on_each_pair's_order": {"agree": 1, "disagree": 0}, "mean_difference": -0.08, "mean_absolute_difference_as_percent_of_the_mean_size": 5.1, "mean_absolute_difference_in_changes_between_members_as_percent_of_their_mean_size": 38.5}, "ωB97M-V on a cluster against r²SCAN+rVV10": {"on_each_member's_sign": {"agree": 2, "disagree": 0}, "on_each_pair's_order": {"agree": 1, "disagree": 0}, "mean_difference": 0.175, "mean_absolute_difference_as_percent_of_the_mean_size": 11.1, "mean_absolute_difference_in_changes_between_members_as_percent_of_their_mean_size": 19.2}}}, {"quantity": "the saddle's energy from the gas, in eV", "methods_and_checks": ["Plane-wave PAW DFT on slabs in VASP 6.6.1, with no zero-point terms. A learned potential proposed the structures, r²SCAN+rVV10 converged them, and any other method is a single point on those. Where 17 saddles from the same search were set against experiments, mostly for small molecules on silicon and metals, r²SCAN+rVV10's energy from the gas was off by 0.38 eV on average (70% of their mean size), and too low in 16. Against seven measured activation energies of eliminations from silanes, halodisilanes and germanes in the gas, r²SCAN+rVV10 with zero-point terms was off by 0.18 eV on average (8%), and missed our mark on the changes between like reactions (0.28 eV off, or about 100% of their mean size). On those molecules ωB97M-V (7%) and CCSD(T) (5%) met our marks. The highest step of one atom's removal didn't predict the measured activation energies of eight whole etches of Si and SiO₂, and missed our mark. Three of those, all by halogens or their atoms, had a stage for which no path to a stable product was found, and the other five were off by 0.8 eV on average (about 80%). These checks, and any counts of repeated searches, are from calculations in our DFT code, another code. The quickest 26 of 28 steps that were searched afresh in both codes had the same sort of outcome, though in one a search found only a part of the path. Their r²SCAN+rVV10 barriers and other energies differed by a mean 0.018 eV (under 2%), and by at most 0.05 eV but for two reaction energies (0.13 and 0.28 eV), whose searches probably found different products. The other 2 weren't compared. RPBE has no dispersion term, so can put a state that dispersion binds, as it does a large adsorbed molecule, far too high. The methods' agreement is therefore also counted without it. A value “on a cluster” is a hybrid's on the slab, corrected to the named method on a cluster that is cut from it, and so isn't independent of that hybrid's."], "members": [{"member": "to *Ge (a back bond)", "r²SCAN+rVV10": 1.46, "HSE06-D3(BJ)": 1.65, "rev-vdW-DF2": 1.37, "RPBE": 1.68, "ωB97M-V on a cluster": 1.7}, {"member": "to *GeH (a dimer bond)", "r²SCAN+rVV10": 1.2, "HSE06-D3(BJ)": 1.3, "rev-vdW-DF2": 1.07, "RPBE": 1.33, "ωB97M-V on a cluster": 1.38}], "agreement": {"margin": 0.03, "all methods but RPBE and ωB97M-V on a cluster": {"on_each_member's_sign": {"agree": 2, "disagree": 0}, "on_each_pair's_order": {"agree": 1, "disagree": 0}}, "all methods": {"on_each_member's_sign": {"agree": 2, "disagree": 0}, "on_each_pair's_order": {"agree": 1, "disagree": 0}}, "HSE06-D3(BJ) against r²SCAN+rVV10": {"on_each_member's_sign": {"agree": 2, "disagree": 0}, "on_each_pair's_order": {"agree": 1, "disagree": 0}, "mean_difference": 0.145, "mean_absolute_difference_as_percent_of_the_mean_size": 10.9, "mean_absolute_difference_in_changes_between_members_as_percent_of_their_mean_size": 34.6}, "rev-vdW-DF2 against r²SCAN+rVV10": {"on_each_member's_sign": {"agree": 2, "disagree": 0}, "on_each_pair's_order": {"agree": 1, "disagree": 0}, "mean_difference": -0.11, "mean_absolute_difference_as_percent_of_the_mean_size": 8.3, "mean_absolute_difference_in_changes_between_members_as_percent_of_their_mean_size": 15.4}, "RPBE against r²SCAN+rVV10": {"on_each_member's_sign": {"agree": 2, "disagree": 0}, "on_each_pair's_order": {"agree": 1, "disagree": 0}, "mean_difference": 0.175, "mean_absolute_difference_as_percent_of_the_mean_size": 13.2, "mean_absolute_difference_in_changes_between_members_as_percent_of_their_mean_size": 34.6}, "ωB97M-V on a cluster against r²SCAN+rVV10": {"on_each_member's_sign": {"agree": 2, "disagree": 0}, "on_each_pair's_order": {"agree": 1, "disagree": 0}, "mean_difference": 0.21, "mean_absolute_difference_as_percent_of_the_mean_size": 15.8, "mean_absolute_difference_in_changes_between_members_as_percent_of_their_mean_size": 23.1}}}, {"quantity": "the adsorption energy, in eV", "methods_and_checks": ["Plane-wave PAW DFT on slabs in VASP 6.6.1, with no zero-point terms. A learned potential proposed the structures, r²SCAN+rVV10 converged them, and any other method is a single point on those. Where 17 saddles from the same search were set against experiments, mostly for small molecules on silicon and metals, r²SCAN+rVV10's energy from the gas was off by 0.38 eV on average (70% of their mean size), and too low in 16. Against seven measured activation energies of eliminations from silanes, halodisilanes and germanes in the gas, r²SCAN+rVV10 with zero-point terms was off by 0.18 eV on average (8%), and missed our mark on the changes between like reactions (0.28 eV off, or about 100% of their mean size). On those molecules ωB97M-V (7%) and CCSD(T) (5%) met our marks. The highest step of one atom's removal didn't predict the measured activation energies of eight whole etches of Si and SiO₂, and missed our mark. Three of those, all by halogens or their atoms, had a stage for which no path to a stable product was found, and the other five were off by 0.8 eV on average (about 80%). These checks, and any counts of repeated searches, are from calculations in our DFT code, another code. The quickest 26 of 28 steps that were searched afresh in both codes had the same sort of outcome, though in one a search found only a part of the path. Their r²SCAN+rVV10 barriers and other energies differed by a mean 0.018 eV (under 2%), and by at most 0.05 eV but for two reaction energies (0.13 and 0.28 eV), whose searches probably found different products. The other 2 weren't compared. RPBE has no dispersion term, so can put a state that dispersion binds, as it does a large adsorbed molecule, far too high. The methods' agreement is therefore also counted without it. A value “on a cluster” is a hybrid's on the slab, corrected to the named method on a cluster that is cut from it, and so isn't independent of that hybrid's."], "members": [{"member": "to *Ge (a back bond)", "r²SCAN+rVV10": -0.24, "HSE06-D3(BJ)": -0.2, "rev-vdW-DF2": -0.21, "RPBE": 0.02, "ωB97M-V on a cluster": -0.2}, {"member": "to *GeH (a dimer bond)", "r²SCAN+rVV10": -0.24, "HSE06-D3(BJ)": -0.2, "rev-vdW-DF2": -0.21, "RPBE": 0.02, "ωB97M-V on a cluster": -0.21}], "agreement": {"margin": 0.03, "all methods but RPBE and ωB97M-V on a cluster": {"on_each_member's_sign": {"agree": 2, "disagree": 0}, "on_each_pair's_order": {"agree": 0, "disagree": 0, "too_close_to_tell": 1}}, "all methods": {"on_each_member's_sign": {"agree": 0, "disagree": 0, "too_close_to_tell": 2}, "on_each_pair's_order": {"agree": 0, "disagree": 0, "too_close_to_tell": 1}}, "HSE06-D3(BJ) against r²SCAN+rVV10": {"on_each_member's_sign": {"agree": 2, "disagree": 0}, "on_each_pair's_order": {"agree": 0, "disagree": 0, "too_close_to_tell": 1}, "mean_difference": 0.04, "mean_absolute_difference_as_percent_of_the_mean_size": 16.7, "mean_absolute_difference_in_changes_between_members_as_percent_of_their_mean_size": null}, "rev-vdW-DF2 against r²SCAN+rVV10": {"on_each_member's_sign": {"agree": 2, "disagree": 0}, "on_each_pair's_order": {"agree": 0, "disagree": 0, "too_close_to_tell": 1}, "mean_difference": 0.03, "mean_absolute_difference_as_percent_of_the_mean_size": 12.5, "mean_absolute_difference_in_changes_between_members_as_percent_of_their_mean_size": null}, "RPBE against r²SCAN+rVV10": {"on_each_member's_sign": {"agree": 0, "disagree": 0, "too_close_to_tell": 2}, "on_each_pair's_order": {"agree": 0, "disagree": 0, "too_close_to_tell": 1}, "mean_difference": 0.26, "mean_absolute_difference_as_percent_of_the_mean_size": 108.3, "mean_absolute_difference_in_changes_between_members_as_percent_of_their_mean_size": null}, "ωB97M-V on a cluster against r²SCAN+rVV10": {"on_each_member's_sign": {"agree": 2, "disagree": 0}, "on_each_pair's_order": {"agree": 0, "disagree": 0, "too_close_to_tell": 1}, "mean_difference": 0.035, "mean_absolute_difference_as_percent_of_the_mean_size": 14.6, "mean_absolute_difference_in_changes_between_members_as_percent_of_their_mean_size": null}}}, {"quantity": "the reaction energy, in eV", "methods_and_checks": ["Plane-wave PAW DFT on slabs in VASP 6.6.1, with no zero-point terms. A learned potential proposed the structures, r²SCAN+rVV10 converged them, and any other method is a single point on those. Where 17 saddles from the same search were set against experiments, mostly for small molecules on silicon and metals, r²SCAN+rVV10's energy from the gas was off by 0.38 eV on average (70% of their mean size), and too low in 16. Against seven measured activation energies of eliminations from silanes, halodisilanes and germanes in the gas, r²SCAN+rVV10 with zero-point terms was off by 0.18 eV on average (8%), and missed our mark on the changes between like reactions (0.28 eV off, or about 100% of their mean size). On those molecules ωB97M-V (7%) and CCSD(T) (5%) met our marks. The highest step of one atom's removal didn't predict the measured activation energies of eight whole etches of Si and SiO₂, and missed our mark. Three of those, all by halogens or their atoms, had a stage for which no path to a stable product was found, and the other five were off by 0.8 eV on average (about 80%). These checks, and any counts of repeated searches, are from calculations in our DFT code, another code. The quickest 26 of 28 steps that were searched afresh in both codes had the same sort of outcome, though in one a search found only a part of the path. Their r²SCAN+rVV10 barriers and other energies differed by a mean 0.018 eV (under 2%), and by at most 0.05 eV but for two reaction energies (0.13 and 0.28 eV), whose searches probably found different products. The other 2 weren't compared. RPBE has no dispersion term, so can put a state that dispersion binds, as it does a large adsorbed molecule, far too high. The methods' agreement is therefore also counted without it. A value “on a cluster” is a hybrid's on the slab, corrected to the named method on a cluster that is cut from it, and so isn't independent of that hybrid's."], "members": [{"member": "to *Ge (a back bond)", "note": "It's to the lowest product found. The path's own is +0.36 eV in r²SCAN+rVV10. ", "r²SCAN+rVV10": 0.17, "HSE06-D3(BJ)": 0.37, "rev-vdW-DF2": 0.23, "RPBE": 0.54}, {"member": "to *GeH (a dimer bond)", "note": "It's to the lowest product found. The path's own is -0.34 eV in r²SCAN+rVV10. ", "r²SCAN+rVV10": -0.45, "HSE06-D3(BJ)": -0.3, "rev-vdW-DF2": -0.35, "RPBE": 0.0}], "agreement": {"margin": 0.03, "all methods but RPBE": {"on_each_member's_sign": {"agree": 2, "disagree": 0}, "on_each_pair's_order": {"agree": 1, "disagree": 0}}, "all methods": {"on_each_member's_sign": {"agree": 1, "disagree": 0, "too_close_to_tell": 1}, "on_each_pair's_order": {"agree": 1, "disagree": 0}}, "HSE06-D3(BJ) against r²SCAN+rVV10": {"on_each_member's_sign": {"agree": 2, "disagree": 0}, "on_each_pair's_order": {"agree": 1, "disagree": 0}, "mean_difference": 0.175, "mean_absolute_difference_as_percent_of_the_mean_size": 56.5, "mean_absolute_difference_in_changes_between_members_as_percent_of_their_mean_size": 8.1}, "rev-vdW-DF2 against r²SCAN+rVV10": {"on_each_member's_sign": {"agree": 2, "disagree": 0}, "on_each_pair's_order": {"agree": 1, "disagree": 0}, "mean_difference": 0.08, "mean_absolute_difference_as_percent_of_the_mean_size": 25.8, "mean_absolute_difference_in_changes_between_members_as_percent_of_their_mean_size": 6.5}, "RPBE against r²SCAN+rVV10": {"on_each_member's_sign": {"agree": 1, "disagree": 0, "too_close_to_tell": 1}, "on_each_pair's_order": {"agree": 1, "disagree": 0}, "mean_difference": 0.41, "mean_absolute_difference_as_percent_of_the_mean_size": 132.3, "mean_absolute_difference_in_changes_between_members_as_percent_of_their_mean_size": 12.9}}}]}